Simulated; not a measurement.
{"step": "AlI3* → AlI2* + I*", "covered_by": "Br*, 10 in the cell, or 7.3 a nm²", "face": "γ-TiAl(110)", "about": "Part of a network of reactions for the thermal atomic layer deposition of TiAl on itself. The slab was cut from the crystal at rev-vdW-DF2's lattice (a = 2.808, c = 4.064 Å), and is 8.4 Å thick, with its lowest 57% of atoms held and Al outermost. Its indices are those of the usual four-atom cell, whose a is √2 times that one. In rev-vdW-DF2 it had the lowest surface energy, by only 1 to 3%, of 8 endings of 5 low-index faces that aren't polar, each in its smallest cell, at chemical potentials midway between those of the film's equilibria with its two neighbouring solids. In rev-vdW-DF2's tests of this slab with Cl, CO and an adatom, a finer k-mesh than the energies' moved an energy of adsorption by up to 0.02 eV (1.3%), a wider cell (where the site was the same) by 0.02 eV (1.4%), and more held layers by 0.09 eV (6.0%), where the percentages are of those energies' mean size. The film is taken to be this form of the crystal, though it may grow in another, or be amorphous. The clean slab has no moment in rev-vdW-DF2, but r²SCAN+rVV10 has a magnetic state that is 5 meV an atom lower, which isn't used.", "method": "Plane-wave PAW DFT in our DFT code. rev-vdW-DF2 made the structures and vibrations, from starts that learned potentials proposed, and r²SCAN+rVV10, optB88-vdW and RPBE are single points on those structures. optB88-vdW is close kin to rev-vdW-DF2, so their agreement shows little. RPBE has no dispersion, so it binds large fragments too weakly, to the slab and to each other. A star marks what is adsorbed. Energies are electronic, with no zero-point energy unless they say so. PET-MAD ran with D3 dispersion. The slab is Al48Ti36, with its lowest 48 atoms held, in a cell of 1.37 nm² by 27.5 Å, with a dipole correction. Its k-mesh is 2×2 shifted for structures and 3×3 for energies, which are extrapolated from a Gaussian smearing of 0.2 eV. Each energy had a search for lower electronic states. rev-vdW-DF2's also tested for a magnet, and the other methods have spin only where it found one. In a bond or a structure the slab's atoms are marked (s) and the layer's (l), and z is from the slab's highest atom under the layer alone. Atoms count as bonded within 1.22 times the sum of their covalent radii plus 0.1 Å, and hollows of different stacking aren't told apart. Wavenumbers are with the slab held still, so by the reduced mass the stretch of a bond to one of its atoms is too low, by up to about half where that atom is much the lighter. The layer is held still too, so the stretch of a heavy atom's bond to one of its light atoms can be several times too low. The layer's copies are spectators, and whatever the equation names is added to them. Every structure has that same count, which stay whole on the slab but are arranged anew, and its energy is taken against the layer alone, as its own search arranged it, which needn't be the lowest way. What is added can squeeze the spectators into the rest of a small cell, which can cost more than on a wide face at this coverage. Only a metal atom that is added, bare or in a complex, may bond to spectators, and not if one of its ligands is their like. Any other bond to one counts as another species, and so as another step. Whether such a layer would form, or last at a process's temperature, isn't tested here. Each reactant and product is at its lowest found, in a cell of its own with the whole layer. But AlI3* was sought by landing the free molecule, so a lower form may lie behind a barrier. A path may pass through such a form, and the values still count from the given one.", "the_layer_alone_in_rev-vdW-DF2": {"copies_by_their_bonds": {"Br to 2 Al": 4, "Br to 1 Al": 3, "Br to 1 Al and 2 Ti": 2, "Br to 1 Al and 1 Ti": 1}, "it_rebuilds_the_face": "It moves atoms of the slab by up to about 1.3 Å."}, "search": "The learned potential PET-MAD began 18 scans and 40 guesses with the bonds half made, tried tops in 80 further arrangements of the spectators, and refined the lowest.", "known_errors": ["Against 15 barriers of small molecules on Ru, Rh, Ir and NiAl, derived from measurements (three are those of functionals that match molecular beams, one of them RPBE), the mean absolute error was 0.41 eV (46% of the mean size) in rev-vdW-DF2, 0.50 (55%) in r²SCAN+rVV10, 0.35 (39%) in optB88-vdW and 0.16 (18%) in RPBE. On average rev-vdW-DF2 put the 7 from the gas 0.56 eV (77%) too low, the 5 splittings on the surface 0.29 eV (31%) too low and the 3 recombinations 0.28 eV (22%) too high. In rev-vdW-DF2, 29 differences between them of over 0.2 eV (0.87 on average) were 58% off, and 86% had the right sign. So rev-vdW-DF2 missed our pass mark (0.2 eV and 25%, with differences under 50% off and 85% right in sign). RPBE met it. Trends between faces are barely tested. No measured case had a halogen, a precursor or a large ligand, or was on Mo or a silicide.", "In all 26 whole reactions that were checked against tabulated enthalpies (of metal halides, carbonyls and RuO₄), all four methods put the way from the gaseous precursor to the film too far uphill, by a mean 1.6 to 1.9 eV a molecule (47% to 57% of the mean size). Their spread doesn't show this error, and how it's shared among the steps is unknown.", "That check is of clean faces. Among spectators only two values were checked, water's binding among O on Ru and CO's barrier to burning among O on Rh (with 0.44 of a layer, against the measured 0.5), and the mean absolute error was 0.18 eV (20% of the mean size) in rev-vdW-DF2, 0.33 (37%) in r²SCAN+rVV10, 0.18 (21%) in optB88-vdW and 0.27 (30%) in RPBE. These are too few for a pass.", "A lower arrangement may exist. A fragment that is no step's reactant has seldom had such a start.", "Of 161 random states and tops on covered faces, a search twice as long from another seed found one lower by over 0.1 eV for 29 (18%), by 1.12 eV at most, and only a higher one for 25. It found one for 1 of the 2 that had none.", "In 14 random cases with no spin in the narrower cells, VASP's r²SCAN+rVV10 gave the saddles' heights over their two ends within 0.008 eV of this program's on average (1.0% of their mean size), and 0.04 eV at worst."], "outcome": "Its barrier is unknown, which doesn't show that the step is slow. At the top that was found, a spectator had reacted or been pushed off, or an atom of the slab had left its site. That may mean that the layer leaves it no room or reacts with it, or only that the search failed.", "doubts": ["Some of these results are doubtful; see the notes after them."], "notes_on_the_results": {"doubts": ["AlI3*, with the layer, moves an atom of the slab by about 1.37 Å, so it doesn't simply lie on the face as that was cut.", "In rev-vdW-DF2 2 of 6 starts of AlI3* didn't stay as they were. The lowest of those moved an atom of the surface by 2.0 Å, 0.25 eV above the given state.", "On PET-MAD 12 of 112 starts of AlI3* broke up, so it may split where it reaches the slab, as most of those starts put it in a ready hole in the layer. Its state is only the lowest that stayed whole."]}, "run_times": ["a search for a fragment's layers with the learned potential PET-MAD (104 atoms): 5,865 s on 16 vCPUs (AMD EPYC).", "anneals by molecular dynamics, and relaxations with a learned potential, and not DFT (94 atoms): 144 s on one shared H100.", "relaxations with a learned potential, and not DFT (94 atoms): 2 s on one shared H100.", "rev-vdW-DF2 relaxation of a slab in our DFT code, 4 runs (94 atoms): 99 to 161 s each on 16 vCPUs (AMD EPYC).", "rev-vdW-DF2 single point on a slab in our DFT code, with a search for lower electronic states, 4 runs (94 to 98 atoms): 22 to 839 s each on 16 vCPUs (AMD EPYC, Intel Xeon).", "a search for a fragment's poses with the learned potential PET-MAD (88 atoms): 600 s on 16 vCPUs (AMD EPYC).", "a search for a step's saddles with the learned potential PET-MAD, 2 runs (88 to 98 atoms): 906 to 1,758 s each on 16 vCPUs (AMD EPYC, Intel Xeon).", "a search for a fragment's poses among spectators with the learned potential PET-MAD (98 atoms): 1,565 s on 16 vCPUs (Intel Xeon).", "rev-vdW-DF2 search for a saddle and its ends in our DFT code, with the learned potential PET-MAD choosing the steps (98 atoms): 1,734 s on 16 vCPUs (Intel Xeon).", "r²SCAN+rVV10 single point on a slab in our DFT code, with a search for lower electronic states, 2 runs (94 to 98 atoms): 192 to 263 s each on 16 vCPUs (AMD EPYC, Intel Xeon).", "optB88-vdW single point on a slab in our DFT code, with a search for lower electronic states, 2 runs (94 to 98 atoms): 56 to 124 s each on 16 vCPUs (AMD EPYC, Intel Xeon).", "RPBE single point on a slab in our DFT code, with a search for lower electronic states, 2 runs (94 to 98 atoms): 42 to 81 s each on 16 vCPUs (AMD EPYC, Intel Xeon).", "rev-vdW-DF2 force constants of an adsorbate by finite differences in our DFT code (98 atoms): 524 s on 16 vCPUs (Intel Xeon)."]}